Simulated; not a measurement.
{"film": "amorphous In–Ga–Zn oxide (In:Ga:Zn = 4:1:1)", "defect": "an oxygen vacancy", "method": "Plane-wave PAW DFT in VASP 6.6.1, with the potentials In_d, Ga_d_GW, Zn, O and H, at 450 eV, in a periodic amorphous cell of about 72 metal atoms, made self-consistent at the one k-point (¼, ¼, ¼). Each run begins with a rough one in PBEsol, which in a charged cell gives a BRMIX warning, as it starts from neutral atoms. Every run is a single point at a structure that r²SCAN relaxed in our DFT code, in a cell that a learned potential had quenched. A defect's structure is a minimum from a search about one site. It needn't be the lowest there, nor its charge the stable one. The cell has one defect for about 100 O, and a uniform background cancels any charge. Its O are matched to the perfect film's by the least movement, which also names any vacant site, and a distance from the defect is from the nearest of that site and its H. r²SCAN and LAK are meta-GGAs, and HSE06 is a screened hybrid. A quadrupole coupling, as NMR sees it, is C_Q = eQV_zz/h, where V_zz is the largest principal value in size of the electric field gradient at the nucleus, with the atoms at rest and no spin. η is that tensor's asymmetry, from 0 to 1, and near 1 the sign of C_Q means little. Q is 2.85783 for ²H, −25.58 for ¹⁷O, 772 for ¹¹⁵In, 107 for ⁷¹Ga and 122 for ⁶⁷Zn, in mb (Pyykkö, Mol. Phys. 116, 1328, 2018), the last good to 8%. The cores are frozen, so their polarisation is left out. The atoms described are any H, any hydroxyl's O, the nearest metal to any H on metal and, where electrons are trapped, the nearby metal or pair of metals whose spheres gain most s electrons in r²SCAN. Beside an H, those must also match the metals that hold the electrons in our DFT code. If that leaves no O or no metal, the most changed one is added, which is that within 4 Å whose 1s level the defect moves most, up or down. In, Ga and Zn count as bonded to O within 2.65, 2.35 and 2.5 Å, and to H within 2.45, 2.2 and 2.25, and H to O within 1.3.", "film's_making": "The film is modelled by 7 cubic, periodic and stoichiometric cells of 174 atoms, with no surface and no hydrogen of their own. A learned potential cooled each from a melt, at 10 K/ps from 1,900 to 700 K, at no pressure. 1 more of this film's cells was dropped for beginning to crystallise. r²SCAN relaxed the cells to zero pressure, though a cube keeps a shear stress of about 1 GPa, and aged them: it put a vacancy (neutral, and +2) or a proton at each O, or a hydride beside each metal atom, relaxed, undid that and relaxed again, and kept any form that was over 0.04 eV lower with no O–O or metal–metal bond. A wider search can still find lower ones. A sputtered or ALD film isn't made so, and its structure may differ.", "known_errors": "Against PySCF's r²SCAN with all electrons in 11 small molecules, the gradients at In, Ga and Zn were on average 10 to 12% too small with the usual potentials, and 2 to 4% with semicore ones, which free the next s and p shells. With either they were about 4% too small at O, and 3% too large at H. In four cells of amorphous InGaZnO₄, semicore potentials raised In's by 10%, Ga's by 9% and Zn's by 4%. No value here is corrected for that. In five defects' cells with the usual potentials, a cutoff of 600 eV or four k-points moved an element's in r²SCAN by under 1% on average. No larger cell was tried, and no second code has repeated a film.", "lab_check": "Against seven measured couplings of Zn, Ga and O in crystalline oxides and hydroxides, r²SCAN's median miss was 20%, which misses our bar of 15%, LAK's 20% and HSE06's 18%. r²SCAN's were 20 to 26% too small at three Ga, 43% at the one Zn, and up to 17% too large at three O. With semicore potentials, which we tried afterwards, its median miss was 18%. We found none at In or H, or in a film.", "series": "Quadrupole couplings: oxygen vacancies in amorphous In–Ga–Zn oxide (In:Ga:Zn = 4:1:1)", "cell": {"name": "cell 2, site 136", "atoms_with_no_defect": "In48 Ga12 Zn12 O102", "side_Å": 13.23, "film's_density_g/cm³": 6.37}, "charge": "+2", "metals_about_the_vacant_site_in_the_perfect_film": "In2Zn2", "atoms_within_4_Å_of_the_defect_or_described_below,_by_their_numbers_in_this_cell,_xyz_in_Å": "the vacant site: 0.00 0.00 0.00; O 138: 0.00 0.69 1.65; In 41: -1.02 1.76 0.04; Zn 68: 1.11 -2.13 0.35; O 81: -0.37 -2.15 -1.12; O 171: -2.33 0.18 -1.41; In 31: -1.45 -0.68 2.23; Zn 61: -1.04 -0.95 -2.47; O 156: -0.26 -2.41 1.82; O 102: -0.52 2.47 -1.83; O 99: 2.62 -1.23 1.25; O 131: -2.64 1.12 1.32; O 167: -2.87 -1.45 0.85; In 27: 2.11 0.26 2.68; O 162: 2.29 2.06 1.62; O 144: 2.64 -2.01 -1.26; Zn 62: 0.35 1.54 -3.24; Ga 53: -3.69 0.18 0.05; In 38: -2.55 -2.54 -0.90; O 98: -0.43 3.62 0.89; O 161: -0.18 -0.10 -3.85; In 35: 0.53 2.81 2.61; O 123: 3.74 0.95 -0.79; Ga 55: 3.85 -0.86 -0.27", "about_this_form": ["A wider search in r²SCAN has since found a lower form at this site and charge.", "The film doesn't go back once this defect is undone, so its changes include a lasting rearrangement."], "nuclei": [{"nucleus": "¹⁷O of atom 131", "is": "the most changed O within 4 Å", "neighbours_(and_how_many_O_each_metal_has)": "Ga at 1.90 Å (5 O), In at 2.12 Å (5 O), In at 2.17 Å (5 O), In at 2.35 Å (5 O)", "from_the_defect_Å": 3.16, "in_the_perfect_film": "Ga at 1.85 Å (5 O), In at 2.03 Å (4 O), In at 2.14 Å (6 O)", "moved_from_there_Å": 0.12, "in_the_perfect_film_in_r²SCAN": {"C_Q_MHz": 4.85, "η": 0.71}, "C_Q_MHz": {"r²SCAN": 2.64, "LAK": 2.51, "HSE06": 2.71}, "η": {"r²SCAN": 0.33, "LAK": 0.29, "HSE06": 0.37}}, {"nucleus": "¹¹⁵In of atom 31", "is": "the most changed metal within 4 Å", "neighbours": "O at 2.08, 2.13, 2.13, 2.15 and 2.35 Å; nearest metal In at 3.19 Å", "from_the_defect_Å": 2.75, "in_the_perfect_film": "O at 2.05, 2.13, 2.14, 2.14, 2.29 and 2.63 Å; nearest metal Ga at 3.08 Å", "moved_from_there_Å": 0.44, "in_the_perfect_film_in_r²SCAN": {"C_Q_MHz": 367, "η": 0.48}, "C_Q_MHz": {"r²SCAN": -209, "LAK": -206, "HSE06": -223}, "η": {"r²SCAN": 0.65, "LAK": 0.64, "HSE06": 0.63}}], "other_atoms_within_4_Å": {"columns": "the atom (and its neighbours), its distance from the defect in Å, C_Q in MHz in the perfect film in r²SCAN, the same here in r²SCAN, LAK and HSE06, and η here in r²SCAN", "rows": ["O 138 (In4) 1.79 -2.63 3.83 3.56 4.06 0.50", "In 41 (5 O) 2.04 339 294 287 310 0.94", "Zn 68 (5 O, was 6 O) 2.43 13.9 20.6 21.2 20.8 0.66", "O 81 (In2Zn2) 2.46 -3.15 -2.61 -2.41 -2.81 0.42", "O 171 (InGa2Zn) 2.73 3.62 1.96 1.93 1.98 0.46", "Zn 61 (4 O) 2.85 -20.5 -29.9 -29.9 -31.4 0.70", "O 156 (In3Zn) 3.03 1.79 1.74 1.58 1.91 0.72", "O 102 (In2Zn) 3.11 4.98 6.72 6.39 6.92 0.36", "O 99 (In2GaZn) 3.15 -1.91 -1.10 -1.03 -1.17 0.84", "O 167 (In3Ga) 3.33 -1.98 2.74 2.59 2.87 0.90", "In 27 (6 O) 3.42 199 209 207 220 0.61", "O 162 (In2Ga, was In3Ga) 3.48 3.45 5.39 5.02 5.67 0.51", "O 144 (InGa2Zn) 3.55 4.73 4.86 4.41 5.16 0.08", "Zn 62 (3 O) 3.61 56.8 55.6 56.6 56.3 0.22", "Ga 53 (5 O) 3.69 -12.1 19.2 19.2 19.7 0.63", "In 38 (5 O, was 6 O) 3.71 -143 -101 -100 -108 0.95", "O 98 (In3) 3.75 3.33 3.49 3.28 3.68 0.90", "O 161 (InZn2) 3.85 3.75 4.54 4.10 4.76 0.45", "In 35 (6 O) 3.87 -133 115 113 120 0.38", "O 123 (InGa2) 3.94 4.71 4.91 4.47 5.18 0.79", "Ga 55 (5 O) 3.96 7.6 6.5 6.5 6.7 0.92"]}, "run_times": ["r²SCAN ground state, with core levels and field gradients, in VASP, 2 runs (173 to 174 atoms): 594 to 924 s each on 16 vCPUs (AMD EPYC).", "LAK ground state, with core levels and field gradients, in VASP (173 atoms): 1,135 s on 16 vCPUs (Intel Xeon).", "HSE06 ground state, with core levels and field gradients, in VASP (173 atoms): 3,180 s on 16 vCPUs (AMD EPYC)."]}